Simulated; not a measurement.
{"formula": "CaPb(BO3)2", "space_group": "R-3", "property": "relaxed structure and formation energy", "method": {"name": "r²SCAN", "program": "dft", "known_error": "On oxides and halides in our tests, it missed measured formation enthalpies by 0.07 eV per atom and volumes by 1% on average. Its competing phases and elements may have used any of our builds. Put on one zero, their energies agreed within 0.13 meV per atom in nine of ten, but about one magnetic run in fifty ended in another state."}, "notes": ["A learned potential took the relaxation's first steps, and DFT finished it. No distortion of lower symmetry was looked for, except any that an order of spins or orbitals brings, so the crystal may be unstable against one.", "The values with spin–orbit coupling rest on a further run, with no atom moved. All the others leave it out. In our tests on four compounds of Pb, formation energies lay 0.12 eV per atom below measured enthalpies on average without the coupling, and 0.03 below with it.", "The hull is built from a list of measured and predicted phases of these elements, in the same method. Most of those were relaxed by a learned potential and then loosely by DFT, which in a few left the potential's cell as it was.", "Without spin–orbit coupling, which lowers free atoms of Tl, Pb, Bi and Po, the cohesive energy is too high.", "The formation energy is relative to fcc Ca, fcc Pb, α-rhombohedral B and O₂ molecules.", "Our list of phases has no other structure of this formula, so none was compared.", "The gap in r²SCAN is typically 20 to 30% too narrow, by our tests."], "values": {"formation_energy_eV_per_atom": -2.354, "energy_above_hull_meV_per_atom": 0, "cohesive_energy_eV_per_atom": 5.79, "band_gap_eV": 2.58, "gap_is_direct": false, "least_direct_gap_eV": 3.08, "density_g_per_cm3": 5.19, "volume_Å3_per_atom": 11.66, "magnetic_order": "none", "formation_energy_with_spin_orbit_eV_per_atom": -2.327, "band_gap_with_spin_orbit_eV": 2.59, "least_direct_gap_with_spin_orbit_eV": 3.1, "dimensions_of_bonding": 3, "is_polar": false, "nearest_neighbours_Å": {"B–O": 1.38, "Pb–O": 2.18, "Ca–O": 2.36}, "neighbours": {"Ca": "6 O at 2.36 Å [CaO₆ octahedron, angles 85 to 95°]", "Pb": "6 O at 2.18 Å [PbO₆ octahedron]", "B": "3 O at 1.38 Å", "O": "1 B at 1.38 Å, 1 Pb at 2.18 Å and 1 Ca at 2.36 Å"}, "shortest_distances_of_other_pairs_Å": {"Ca–Pb": 3.96}, "lowest_mixture_of_other_formulas": [{"formula": "CaB2O4", "space_group": "Pccn", "share_of_atoms": 0.7, "formation_energy_eV_per_atom": -2.935, "structure_is_from": "the Materials Project"}, {"formula": "PbO2", "space_group": "P4_2/mnm", "share_of_atoms": 0.3, "formation_energy_eV_per_atom": -0.964, "structure_is_from": "the Materials Project"}], "energy_above_that_mixture_meV_per_atom": -11}, "structure": {"cell": {"a": 4.952, "c": 16.475}, "sites": [["Ca", "3a", 0, 0, 0], ["Pb", "3b", 0, 0, 0.5], ["B", "6c", 0, 0, 0.2418], ["O", "18f", 0.0123, 0.2838, 0.2442]], "relaxed_in": "r²SCAN", "before_relaxation": {"source": "a calculated one, made by putting other elements into a structure from the Materials Project or the Crystallography Open Database and relaxing it with the learned potential PET-OMat", "space_group": "R-3", "cell": {"a": 5.022, "c": 16.633}, "sites": [["Ca", "3a", 0, 0, 0], ["Pb", "3b", 0, 0, 0.5], ["B", "6c", 0, 0, 0.2419], ["O", "18f", 0.0105, 0.2813, 0.2446]]}}, "notes_on_the_results": {"notes": ["Through its 6 O, Ca shares corners with 6 Pb and 6 B. Through its 6 O, Pb shares corners with 6 Ca and 6 B. Through its 3 O, B shares corners with 3 Ca and 3 Pb.", "The relaxed crystal is itself among the listed phases, one from OQMD.", "No moments survive from a start with parallel spins.", "The band gap is indirect, from the zone-boundary point k = (0.5, 0, 0.5) to Γ. The least direct gap lies at Γ. Here k is in the reciprocal axes of the conventional cell."]}, "run_times": {"relaxation_and_ground_state": ["The learned potential PET-MAD, first guess at the structure, which DFT may not use (10 atoms): 11 s on 4 vCPUs (Intel Xeon).", "r²SCAN single point, 3 runs (10 atoms): from 6 s (4×4×4 k-mesh) to 9 s (400 k-points) on 4 vCPUs, summing to 23 s.", "r²SCAN relaxation (10 atoms, 81 k-points, 4 steps): 6 s on 4 vCPUs (AMD EPYC).", "r²SCAN single point with band energies, 3 runs (10 atoms, 81 k-points): from 7 s (bands at 19 k-points) to 13 s (bands at 138 k-points) on 4 vCPUs (Intel Xeon), summing to 29 s.", "r²SCAN+SOC single point with band energies (10 atoms, 4×4×4 k-mesh, bands at 9 k-points): 10 s on 4 vCPUs (AMD EPYC).", "Together these used 5.3 vCPU-minutes."]}}